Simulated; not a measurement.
{"formula": "Pr3ReO7", "space_group": "Cmcm", "property": "Bader charges", "method": {"name": "r²SCAN, with Bader's analysis of the density", "program": "our DFT code", "known_error": "In our tests on ten compounds of lanthanides with 4f in the core, our DFT code's charge on the lanthanide was 0.03 to 0.08 e higher than VASP's, and no other element's differed by more."}, "notes": ["Sites are numbered by element in the order of the structure's list, and are given only where an element's atoms differ by 0.05 e or more.", "A Bader charge is not an oxidation state: in a salt it's usually smaller, and in an alloy it also counts how the atoms share the space.", "Our own script averages the atoms' charges, and gives any maximum of the density on a bond between two like atoms of a non-metal or metalloid to those atoms.", "The values leave out spin–orbit coupling.", "The remaining notes are on the crystal's structure and ground state.", "Pr is calculated as trivalent, with its 4f electrons held in the core, so their moment and levels are left out. Its PAW file is pslibrary's, regenerated with an added f projector that was set by agreement with VASP.", "Pr's filled 4f level can really lie above the anions' bands, and narrow the gap greatly.", "The ground state's values with spin–orbit coupling are our DFT code's without it, plus the changes that VASP finds in r²SCAN, since our DFT code can't add it with our PAW files that hold 4f electrons in the core.", "The magnetic orders were compared without spin–orbit coupling, which is strong on Re, and can change which is lowest.", "r²SCAN can choose the wrong magnetic order, or give one to a crystal that really has none."], "caution": "The crystal's structure or ground state is in some doubt; see the notes after the results.", "values": {"mean_charges_e": {"Pr": 2.23, "Re": 2.55, "O": -1.32}, "charges_of_unlike_sites_e": {"O1": -1.23, "O2": -1.43, "O3": -1.29}, "mean_basin_volumes_Å3": {"Pr": 17.0, "Re": 10.3, "O": 13.8}}, "structure": {"cell": {"a": 11.023, "b": 7.46, "c": 7.688}, "sites": [["Pr", "4a", 0, 0, 0], ["Pr", "8g", 0.2202, 0.3084, 0.25], ["Re", "4b", 0, 0.5, 0], ["O", "4c", 0, 0.4243, 0.25], ["O", "8g", 0.1307, 0.0259, 0.25], ["O", "16h", 0.1244, 0.3168, 0.5384]], "relaxed_in": "r²SCAN", "starting_structure": "a measured one from the Crystallography Open Database"}, "ground_state": {"method": "r²SCAN", "program": "our DFT code", "energy_above_hull_meV_per_atom": 44, "magnetic_order_without_4f_moments": "antiferromagnetic"}, "notes_on_the_results": {"notes": ["The remaining notes are on the crystal's structure and ground state.", "Without a U, the gap in r²SCAN of a compound with moments on an open d shell can be several times too narrow."]}, "run_times": {"this_property": ["Our DFT code, r²SCAN single point with Bader charges (22 atoms, 128 k-points, spin-polarised): 36 s on 16 vCPUs (AMD EPYC)."]}}